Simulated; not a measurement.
{"formula": "AgSnO(AsO4)", "space_group": "C2/c", "property": "point defect", "of": {"defect": "Si on As's site"}, "method": {"name": "r²SCAN supercell at one k-point, searched from several starting structures in PBEsol, corrected for its size, and set against HSE06's band edges", "program": "VASP 6.6.1, with our DFT code for the band edges and the permittivity, and pydefect 0.10.1 for the correction", "known_error": "Twenty-four acceptors' levels were 0.26 eV from measured ones on average, and mostly too deep, and localised holes were up to 0.8 eV too deep; formation energies were 0.5 eV off for Schottky and Frenkel pairs, nearly all in halides, and a like calculation of neutral oxygen vacancies was 0.8 eV off."}, "notes": ["Charges from +1 to −1 were calculated, in a supercell of 80 atoms whose images lie 10.4 Å apart. There, at one mean-value k-point, away from Γ, VASP relaxed eight defect structures with PBEsol, and then, with r²SCAN, the best at each charge that the defect held. A relaxation stops, often at its first step in the second functional, once it is predicted to gain under 4 meV more in the first or 8 meV in the second, and that gain is counted. One that runs out of steps may have up to 50 meV left. The size correction (after Kumagai and Oba) uses a static permittivity of 9.2 to 11.6 by axis.", "Only the nearest neighbours are listed, so longer bonds may be left out.", "The remaining notes are on the crystal's structure and ground state.", "r²SCAN puts Cu's and Ag's filled d levels too high, so such a compound's gap is typically 0.8 to 1.5 eV too narrow, and can close."], "caution": "Some of these results are doubtful; see the notes after them.", "values": {"host_band_gap_eV": 2.3, "stable_charges": [0, -1], "further_charges_may_be_stable": true, "transition_levels": [{"charges": "0/-1", "above_valence_band_eV": 1.13, "below_conduction_band_eV": 1.16, "kind": "hole localised at the defect"}], "formation_energy_with_fermi_level_at_valence_band_top_eV": {"0": 1.15, "-1": 2.29}, "formation_energy_with_fermi_level_in_mid_gap_eV": 1.14, "growth_for_these_energies": {"chemical_potentials_from_elements_at_0_K_eV": {"Si": -6.96, "As": -1.85}, "in_equilibrium_with": ["elemental Ag", "solid SnO₂ from the Materials Project", "solid SnAs₂O₇ (structure by analogy)", "solid Ag₃AsO₄ (structure by analogy)", "solid SiO₂ from the Materials Project"]}, "unpaired_electrons": {"0": 1, "-1": 0}, "capture_of_a_carrier": {"charge_before": 0, "captures": "electron", "zero_phonon_line_eV": 1.16, "relaxation_energy_eV": 0.83, "mean_phonon_energy_meV": 55, "huang_rhys_factor": 15.0, "classical_barrier_to_nonradiative_capture_eV": 0.03, "emission_peak_if_radiative_eV": null, "emission_width_at_300_K_eV": null}}, "structure": {"cell": {"a": 6.998, "b": 9.05, "c": 7.32, "beta": 114.95}, "sites": [["Ag", "4e", 0, 0.3321, 0.25], ["Sn", "4a", 0, 0, 0], ["As", "4e", 0, 0.6819, 0.25], ["O", "4e", 0, 0.0788, 0.25], ["O", "8f", 0.1032, 0.2114, 0.6235], ["O", "8f", 0.1838, 0.4315, 0.9159]], "relaxed_in": "r²SCAN", "starting_structure": "a calculated one from the Alexandria database"}, "ground_state": {"method": "r²SCAN", "program": "our DFT code", "energy_above_hull_meV_per_atom": 2, "magnetic_order": "none"}, "notes_on_the_results": {"notes": ["Aligned by the mean electrostatic potential, HSE06's valence-band top lies 0.92 eV below r²SCAN's, and its conduction-band bottom 0.35 eV above r²SCAN's, whose gap is 1.02 eV with the supercell's settings. These values leave out spin–orbit coupling, which narrows the ground state's gap by 0.05 eV. Unless it is said below, a deep level stays put while those edges move, so its depth changes by that edge's shift.", "At the level (0/−1) the hole is localised on a single Ag (one with 4 O neighbours). Its energy is taken from the orbital that it empties, in the distorted cell with that orbital filled, since r²SCAN would spread it out, and moves with the valence-band top from r²SCAN to HSE06. It isn't known whether the defect can turn positive, since no starting structure put a second hole into the first one's distortion.", "At a charge of −1, it has 4 O at 1.63 Å, where As had 4 O at 1.69 Å. At a charge of 0 the defect has the localised hole. 71% of its orbital is on one Ag, with 15% in all on two O nearby. The Ag's 4 bonds to O, of 2.28 to 2.57 Å, change by between −0.29 and +0.26 Å. The Ag moves 0.32 Å relative to those neighbours.", "By these energies the crystal can't form from O₂ at 1000 K and 1 bar (−1.10 eV for O), so, of the growths that its competing phases allow, the one that needs the least of that gas is taken, whether or not it is the best. These energies put the crystal 2 meV per atom above its competing phases of other formulas, which is within the functional's error, so it is taken as level with them, which narrows the chemical potentials' range or fixes them.", "At a charge of 0 the defect can capture an electron from the conduction-band bottom, which frees 1.16 eV. The atoms then move, by 3.7 amu^½ Å in mass-weighted distance, and give 0.83 eV to phonons, so the emission peaks at 0.34 eV. Of that relaxation, 0.27 eV is the correction for the cell's size, mostly for the ions' polarisation beyond it. The motion and its forces are only those within the cell. By the forces that set off that motion, the phonons' mean energy is 55 meV, and so the Huang–Rhys factor is 15. That makes the band 0.50 eV wide at half its height in the cold, and 0.57 eV at 300 K. The two states' parabolas cross 0.03 eV up, which is the classical barrier to capture without light. Any error in HSE06's gap passes into these energies. Stiff modes rule the phonons' mean energy, so the Huang–Rhys factor is a lower bound. By these energies so much of what the capture frees goes to phonons that it would hardly give light, so its peak and width are only for information. In our tests in GaN, this method's emission peaks were 0.15 to 0.9 eV too low.", "By this method a hole also traps itself in the perfect crystal, by 0.68 eV, so no more than the rest of its depth binds it to the defect.", "With the Fermi level less than 0.01 eV below the conduction-band bottom its energy is below zero, so it would form until it had pushed the Fermi level back."]}, "run_times": {"this_property": ["Our DFT code, r²SCAN single point (16 atoms, 45 k-points): 6 s on 4 vCPUs (AMD EPYC).", "Our DFT code, HSE06 single point with band energies (16 atoms, 84 k-points, bands at 2 k-points): 1.9 min on 16 vCPUs (AMD EPYC).", "Our DFT code, r²SCAN single point with band energies (16 atoms, 100 k-points, bands at 4 k-points): 13 s on 4 vCPUs (AMD EPYC).", "Our DFT code, r²SCAN DFPT Γ-point phonons, permittivity and Born charges with their ground state (16 atoms, 120 k-points, further k-points of its own for the field's response): 1.8 min on 16 vCPUs (AMD EPYC).", "pydefect, finite-size charge corrections, 11 runs: 1 to 3 s each on 4 vCPUs (AMD EPYC), summing to 25 s.", "Its runs, timed or not, include those on the perfect crystal, and any on an element, but not those behind its hull of competing phases."]}}